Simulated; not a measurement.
{"formula": "Zr3GeN", "space_group": "Cmcm", "property": "electron–phonon coupling and superconductivity", "method": {"name": "Harmonic phonons and their coupling to the electrons by linear response in r²SCAN, without spin–orbit coupling, and then the isotropic Eliashberg equations, with an assumed μ* of 0.13, the conventional value (arXiv:cond-mat/9604124), which we take at the phonons' root mean square energy", "program": "dft", "known_error": "In our tests on 39 superconductors it gave 0.3 to 5.5 times the measured transition temperature, and typically 1.3 times, on 20 its λ was typically 1.5 times the value inferred from experiment, and a few metals that hardly superconduct, or don't, got transitions of up to 12 K."}, "notes": ["The mesh of phonons stands for a supercell 11 Å wide. The electrons' smearing of 0.4 eV, with which the phonons were calculated, can hide a weak charge-density wave. For the sums over the Fermi surface, the phonons and their coupling were interpolated onto a much denser mesh.", "With an eighth of the points on the mesh for the Fermi surface, λ comes out within 1%, and the transition within 0.1 K. The full mesh's density of states is within 3% of the converged one. The phonons' own mesh wasn't refined. At q = (0, 0, 0.5), q = (0, 1, 0), q = (0.5, 0.5, 0) and q = (0.5, 0.5, 0.5) in the reciprocal axes of the cell that is given, where a distortion would double the primitive cell, the phonons are merely interpolated, so an instability there could be missed.", "A transition temperature of zero means that none was found down to 0.1 K.", "Our own script gets the gap at 0 K, which is Δ and not 2Δ, from the isotropic transition by Mitrović's fit, the coherence length from that gap, and the penetration depth from λ and the plasma energy, as means over directions for a crystal without defects."], "caution": "Some of these results are doubtful; see the notes after them.", "structure": {"cell": {"a": 3.501, "b": 11.17, "c": 8.637}, "sites": [["Zr", "4c", 0, 0.0583, 0.25], ["Zr", "8f", 0, 0.3706, 0.052], ["Ge", "4c", 0, 0.7475, 0.25], ["N", "4a", 0, 0, 0]], "relaxed_in": "r²SCAN", "starting_structure": "a calculated one from the Alexandria database"}, "values": {"electron_phonon_coupling_lambda": 0.37, "lambda_by_the_element_that_moves": {"Zr": 0.24, "Ge": 0.08, "N": 0.05}, "three_lowest_branches_share_of_lambda_percent": 13, "most_strongly_coupled_share_of_the_zone_that_gives_half_of_lambda_percent": 38, "superconducting_temperature_K": 0.21, "superconducting_temperature_at_other_mu_star_K": {"0.10": 0.59, "0.16": 0}, "superconducting_temperature_anisotropic_K": 0.24, "superconducting_temperature_by_mcmillans_formula_K": 0.23, "superconducting_temperature_by_allen_and_dynes_formula_K": 0.24, "superconducting_gap_meV": 0.031, "london_penetration_depth_nm": 71, "coherence_length_nm": 1900, "sommerfeld_coefficient_with_phonon_enhancement_mJ_per_K2_per_mol_of_formula_units": 7.2, "states_of_both_spins_at_fermi_level_per_eV_per_atom": 0.45, "plasma_energy_eV": 3.2, "root_mean_square_fermi_speed_1e6_m_per_s": 0.39, "coupling_weighted_logarithmic_mean_phonon_energy_meV": 23, "coupling_weighted_root_mean_square_phonon_energy_meV": 29, "lambda_times_mean_square_phonon_energy_meV2": 300, "phonon_energy_below_which_half_of_lambda_lies_meV": 22, "highest_phonon_energy_meV": 67}, "ground_state": {"method": "r²SCAN", "program": "dft", "energy_above_hull_meV_per_atom": 0, "magnetic_order": "none"}, "notes_on_the_results": {"notes": ["The anisotropic transition temperature is from equations that let the gap vary over the Fermi surface, and follow the density of states away from the Fermi level. At a quarter of that temperature, the middle 90% of the states at the Fermi level have gaps of 0.027 to 0.046 meV, a spread of 55% of their mean. With a transition under 1 K, that spread is unsure, and isn't among the values."]}, "run_times": {"this_property": ["r²SCAN single point, 2 runs (10 atoms): 5 s (81 k-points) and 19 s (576 k-points) on 4 vCPUs (Intel Xeon 6975P-C).", "r²SCAN relaxation (10 atoms, 288 k-points, 2 steps): 28 s on 4 vCPUs (Intel Xeon Platinum 8175M).", "r²SCAN DFPT electron–phonon coupling with its ground state, Boltzmann resistivity and Eliashberg equations (10 atoms, 270 k-points, 10-point q-mesh, 5,120-point fine k- and q-mesh): 52 min on 60 vCPUs (Intel Xeon).", "Together these used 53 vCPU-hours."]}}